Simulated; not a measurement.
{"formula": "Sr3LaBi4Cu2O12", "space_group": "P1", "property": "relaxed structure and formation energy", "method": {"name": "r²SCAN+U+rVV10 (U = 3 eV on Cu)", "program": "dft", "known_error": "On oxides, oxysalts and halides of mono- and divalent Cu in our tests, each left out of the fit of its elements' energies, it missed measured formation enthalpies by 0.02 eV per atom on average. Its competing phases and elements may have used any of our builds. Put on one zero, their energies agreed within 0.13 meV per atom in nine of ten, but about one magnetic run in fifty ended in another state."}, "notes": ["A learned potential took the relaxation's first steps, and DFT finished it. No distortion of lower symmetry was looked for, except any that an order of spins or orbitals brings, so the crystal may be unstable against one.", "The values with spin–orbit coupling rest on a further run, with no atom moved and the spins started along c. All the others leave it out. In our tests on four compounds of Pb, formation energies lay 0.12 eV per atom below measured enthalpies on average without the coupling, and 0.03 below with it.", "The hull is built from a list of measured and predicted phases of these elements, in the same method. Most of those were relaxed by a learned potential and then loosely by DFT, which in a few left the potential's cell as it was.", "The energies of the metals with a U, and of O₂, F₂ and Cl₂, each have a shift that is fitted to measured formation enthalpies.", "The states at the Fermi level are averaged over about 0.1 eV.", "A label such as Sr1 counts that element's sites, in the structure's order.", "Our list of phases has no other structure of this formula, so none was compared.", "r²SCAN+U+rVV10 can choose the wrong magnetic order, or give one to a crystal that really has none."], "caution": "Some of these results are doubtful; see the notes after them.", "values": {"formation_energy_eV_per_atom": -2.003, "energy_above_hull_meV_per_atom": 64, "band_gap_eV": 0.0, "states_at_fermi_level_per_eV_per_atom": 0.1, "unenhanced_sommerfeld_coefficient_mJ_per_K2_per_mol_of_atoms": 0.23, "density_g_per_cm3": 7.49, "volume_Å3_per_atom": 15.68, "magnetic_order": "ferrimagnetic", "kind_of_order_is_decided_in_this_method": false, "net_moment_μB_per_formula_unit": 0.0, "formation_energy_with_spin_orbit_eV_per_atom": -1.949, "band_gap_with_spin_orbit_eV": 0.0, "states_at_fermi_level_with_spin_orbit_per_eV_per_atom": 0.1, "dimensions_of_bonding": 2, "is_polar": true, "nearest_neighbours_Å": {"Cu–O": 1.89, "Bi–O": 2.06, "La–O": 2.44, "Sr–O": 2.55}, "neighbours": {"Sr1 and Sr3": "9 O at 2.62 to 2.80 Å", "Sr2": "9 O at 2.55 to 2.92 Å", "La": "9 O at 2.44 to 3.05 Å", "Bi1 and Bi3": "3 O at 2.06 to 2.21 Å [BiO₃ trigonal pyramid]", "Bi2 and Bi4": "3 O at 2.06 to 2.24 Å [distorted BiO₃ trigonal pyramid]", "Cu1 and Cu2": "6 O (4 at 1.89 and 2 at 2.46 to 2.62 Å)", "O1": "1 Bi at 2.06 Å, 1 Cu at 2.59 Å, 2 Sr at 2.66 and 2.92 Å and 2 La at 2.79 and 2.82 Å", "O2, O5 and O11": "2 Bi at 2.16 to 2.24 Å (115 to 116° apart) and 1 Sr at 2.62 to 2.72 Å", "O3, O4, O9 and O10": "2 Cu at 1.89 Å (172 to 175° apart), 1 La at 2.44 to 2.46 Å and 3 Sr at 2.55 to 2.68 Å", "O6 and O12": "1 Bi at 2.06 Å, 1 Cu at 2.46 Å and 4 Sr at 2.71 to 2.80 Å", "O7": "1 Bi at 2.06 Å, 2 La at 2.61 and 3.05 Å, 1 Cu at 2.62 Å and 2 Sr at 2.76 and 2.81 Å", "O8": "2 Bi at 2.17 and 2.21 Å (113° apart) and 1 La at 2.75 Å"}, "shortest_distances_of_other_pairs_Å": {"La–Cu": 3.15, "Sr–Cu": 3.16, "Sr–La": 3.48, "Sr–Sr": 3.52, "Bi–Bi": 3.64, "Sr–Bi": 3.69, "Cu–Cu": 3.77, "La–Bi": 3.83}, "lowest_mixture_of_other_formulas": [{"formula": "SrBi2O4", "space_group": "C2/m", "share_of_atoms": 0.371, "formation_energy_eV_per_atom": -1.934, "structure_is_from": "the Materials Project"}, {"formula": "La3Bi5O12", "space_group": "I-43m", "share_of_atoms": 0.303, "formation_energy_eV_per_atom": -2.328, "structure_is_by_analogy": true}, {"formula": "Sr2CuO3", "space_group": "Immm", "share_of_atoms": 0.182, "formation_energy_eV_per_atom": -2.392, "structure_is_from": "the Materials Project"}, {"formula": "SrCu2O2", "space_group": "I4_1/amd", "share_of_atoms": 0.114, "formation_energy_eV_per_atom": -1.611, "structure_is_from": "the Materials Project"}, {"formula": "CuO", "space_group": "C2/c", "share_of_atoms": 0.03, "formation_energy_eV_per_atom": -0.818, "structure_is_from": "the Materials Project"}], "energy_above_that_mixture_meV_per_atom": 64}, "structure": {"cell": {"a": 5.312, "b": 5.362, "c": 12.302, "alpha": 91.53, "beta": 99.94, "gamma": 89.89}, "sites": [["Sr", "1a", 0, 0, 0], ["Sr", "1a", 0.1145, 0.0214, 0.291], ["Sr", "1a", 0.4976, 0.4997, 0.9944], ["La", "1a", 0.611, 0.5138, 0.2817], ["Bi", "1a", 0.2403, 0.5515, 0.5228], ["Bi", "1a", 0.3741, 0.019, 0.7701], ["Bi", "1a", 0.7386, 0.0183, 0.5252], ["Bi", "1a", 0.8757, 0.5188, 0.7698], ["Cu", "1a", 0.0558, 0.5094, 0.1415], ["Cu", "1a", 0.5558, 0.0086, 0.1416], ["O", "1a", 0.1372, 0.5004, 0.3548], ["O", "1a", 0.131, 0.9382, 0.5093], ["O", "1a", 0.3135, 0.2644, 0.1484], ["O", "1a", 0.313, 0.7569, 0.1526], ["O", "1a", 0.4732, 0.4267, 0.7812], ["O", "1a", 0.4782, 0.9907, 0.9389], ["O", "1a", 0.636, 0.0617, 0.3573], ["O", "1a", 0.6378, 0.6267, 0.5027], ["O", "1a", 0.8054, 0.2624, 0.1479], ["O", "1a", 0.8056, 0.7552, 0.1522], ["O", "1a", 0.9678, 0.9265, 0.7804], ["O", "1a", 0.9814, 0.4924, 0.9383]], "relaxed_in": "r²SCAN+U+rVV10 (U = 3 eV on Cu)", "before_relaxation": {"source": "a calculated one from the Alexandria database", "space_group": "P1", "cell": {"a": 5.377, "b": 5.445, "c": 12.639, "alpha": 91.12, "beta": 100.03, "gamma": 90.12}, "sites": [["Sr", "1a", 0, 0, 0], ["Sr", "1a", 0.116, 0.0193, 0.2872], ["Sr", "1a", 0.4968, 0.4992, 0.9929], ["La", "1a", 0.6128, 0.5053, 0.2747], ["Bi", "1a", 0.2405, 0.5503, 0.5171], ["Bi", "1a", 0.3717, 0.0211, 0.7701], ["Bi", "1a", 0.7411, 0.0109, 0.5202], ["Bi", "1a", 0.8727, 0.5214, 0.7699], ["Cu", "1a", 0.0577, 0.5077, 0.1407], ["Cu", "1a", 0.5574, 0.0057, 0.1408], ["O", "1a", 0.1293, 0.4955, 0.3521], ["O", "1a", 0.1372, 0.9389, 0.5062], ["O", "1a", 0.3151, 0.2625, 0.146], ["O", "1a", 0.316, 0.7534, 0.152], ["O", "1a", 0.4662, 0.4299, 0.7794], ["O", "1a", 0.477, 0.9898, 0.9367], ["O", "1a", 0.6367, 0.0692, 0.3557], ["O", "1a", 0.6368, 0.6217, 0.4977], ["O", "1a", 0.8053, 0.2611, 0.1455], ["O", "1a", 0.8061, 0.7521, 0.1501], ["O", "1a", 0.9637, 0.929, 0.7787], ["O", "1a", 0.9801, 0.4909, 0.9363]]}}, "notes_on_the_results": {"notes": ["Another order lies about as low in the rougher runs, and the net moment is small, so the kind of order isn't decided.", "Through its 9 O, Sr1 shares faces with 5 Sr and 4 Cu, edges with 2 Bi, and corners with 4 Sr, 4 La and 2 Bi. Through its 9 O, Sr2 shares faces with 1 Sr, 4 La and 4 Cu, edges with 2 Bi, and corners with 8 Sr and 2 Bi. Through its 9 O, Sr3 shares faces with 4 Sr, 1 La and 4 Cu, edges with 2 Bi, and corners with 8 Sr and 2 Bi. Through its 9 O, La shares faces with 5 Sr and 4 Cu, edges with 2 Bi, and corners with 4 Sr, 4 La and 2 Bi. Through their 3 O, Bi1 and Bi3 each share edges with 1 Sr and 1 La, and corners with 1 Sr, 1 La, 2 Bi (Bi–O–Bi 113 to 115°) and 1 Cu. Through their 3 O, Bi2 and Bi4 each share edges with 2 Sr, and corners with 2 Sr, 2 Bi (Bi–O–Bi 115 to 116°) and 1 Cu. Through its 6 O, each Cu shares faces with 6 Sr and 2 La, and corners with 2 Bi and 4 Cu (Cu–O–Cu 172 to 175°).", "The strongest bonds, judged by their lengths, form layers, and the shortest contact between those is Bi–O at 3.22 Å.", "The formation energy is relative to fcc Sr (ferromagnetic in r²SCAN+rVV10, unlike the real metal; the moments lower that metal by about 8 meV per Sr atom), double hcp La, rhombohedral Bi, Cu's fitted energy and O₂'s fitted energy.", "Its opposed Cu moments are equal, as in an antiferromagnet, and it counts as ferrimagnetic only because no symmetry relates their sites.", "Occupations of the d shells' natural orbitals, out of 1 for each spin, with U = 3 eV on Cu: Cu1, majority 1.00 × 2, 0.99, 0.98, 0.97 and minority 1.00 × 2, 0.99, 0.97, 0.43; Cu2, majority 1.00 × 3, 0.98, 0.97 and minority 1.00 × 3, 0.97, 0.43.", "The electrons with a U may settle in several states, and this is the lowest that a search found in this cell.", "The crystal comes out as a metal with its U, which suits insulators: a U favours moments, and an order of charges or orbitals that would open a gap can be missed."]}, "run_times": {"relaxation_and_ground_state": ["The learned potential PET-MAD, first guess at the structure, which DFT may not use (22 atoms): 21 s on 4 vCPUs (AMD EPYC).", "r²SCAN+U+rVV10 single point, 24 runs: from 14 s (22 atoms, 16 k-points, spin-polarised, light settings) to 66 s (44 atoms, 30 k-points, spin-polarised, light settings) on 16 vCPUs, summing to 16 min.", "r²SCAN+U+rVV10 search for the lowest filling of the orbitals, 2 runs (22 atoms, 9 k-points, spin-polarised, light settings): 73 s to 2.8 min each on 4 vCPUs.", "r²SCAN+U+rVV10 relaxation, 6 runs (spin-polarised): from 2.0 min (44 atoms, 64 k-points, 6 steps) to 13 min (44 atoms, 140 k-points, 5 steps) on 16 vCPUs, summing to 43 min.", "r²SCAN+U+rVV10 single point with band energies (22 atoms, 280 k-points, bands at 344 k-points, spin-polarised): 7.5 min on 16 vCPUs (Intel Xeon).", "r²SCAN+U+rVV10 single point with density of states (22 atoms, 60 k-points, 480-point k-mesh for the density of states, spin-polarised): 2.5 min on 16 vCPUs (Intel Xeon).", "r²SCAN+U+rVV10+SOC single point with density of states (22 atoms, 60 k-points, 480-point k-mesh for the density of states): 9.1 min on 16 vCPUs (Intel Xeon).", "Together these used 21 vCPU-hours."]}}